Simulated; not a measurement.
{"subject": "Diffusion of one Au adatom on monolayer WS₂ under 1.5% of biaxial tension", "series": ["Adatoms on monolayer WS₂ under 1.5% of biaxial tension, in which the adatom changes", "Au adatoms on monolayer WS₂, under strain, in which the biaxial strain changes"], "substrate": "The cell has W₁₆S₃₂ and one adatom, in 12.87 × 12.87 Å at 60°, and is 18.6 Å high. The sheet is free-standing, with no atom held, and its unstrained r²SCAN+rVV10 lattice constant is 3.170 Å. The clean slab was relaxed in each semilocal method, also from one random shake, which found nothing lower by over 0.02 eV.", "method": {"r²SCAN+rVV10": "Plane-wave PAW in the DFT code, with a cutoff of 450 eV (the middle of a smooth one), 2 × 2 k-points centred on Γ, Gaussian smearing of 0.01 eV extrapolated to zero, and a dipole correction. Spin is collinear, with a free moment. Each site and saddle is converged to 0.03 eV/Å on DFT's own forces, and each saddle's DFT curvature along its path is negative or nearly zero, unless a doubt says otherwise. Forces had an SCF tolerance of 1e-6 eV an atom, which is looser than the default. Each energy had the default, and the program's search for lower electronic states.", "rev-vdW-DF2": "Converged in the same way at its own lattice constant (+0.1%), with a cutoff of 420 eV. Its points began at r²SCAN+rVV10's, and it had no search of its own for other sites or paths.", "PBEsol": "Converged in the same way at its own lattice constant (-0.8%), with a cutoff of 420 eV. r²SCAN+rVV10's points didn't give its barriers, so it had a search of its own, from those paths.", "HSE06+D3(BJ)": "Single points on r²SCAN+rVV10's structures, at 420 eV, with the search for lower electronic states. D3 has its published weights, under which its coefficients can jump along a path, so the barriers are HSE06's without it. Only each route's highest saddle was repeated.", "search": "The learned potential PET-MAD-S v1.6.0, corrected to this case's 10 r²SCAN+rVV10 points, proposed the structures. From 6 unlike places it found 1 site and traced 1 path between sites. Exchange with the surface's atoms isn't covered. Every energy here is DFT's, but which sites a saddle joins, and the stability of each point in other directions, rest on that corrected potential.", "left_out": "The energies have no zero-point or thermal part, and no spin–orbit coupling. The cell is neutral, and the surface has no defects but those named."}, "known_errors": ["Against 87 measured barriers on flat faces, mostly of metals, r²SCAN+rVV10's median error is 26% (0.08 eV), more often too high than too low, which misses our mark of 20%. Between cases that share an adatom or a substrate and differ by over 0.1 eV, it has the right order in 169 of 186 pairs, with a mean error of 47% of the mean difference. The measurements have errors too, and those of different laboratories sometimes differ severalfold. Only 9 of them aren't on metals (Ge(001), Si(001), TiO2(110), graphene), and there the median error is 31% (0.09 eV), or 26% in PBEsol.", "Against 26 measured adsorption energies of metal atoms, nearly all on metals, r²SCAN+rVV10's median error is 26% (0.53 eV; always guessing the measured median gives 15%), and it binds too strongly in 21. That misses our mark of 10%.", "A harder search from other starts, begun on another potential, was made for 10 random cases of this sort. It changed 1 of 8 barriers by over 0.03 eV (+0.03 eV), and 1 more had a value in only one of the searches. Rearranged structures are only met by chance, and it met one over 0.1 eV below the usual search's lowest in none of those cases. In one its lowest site was 0.4 eV (15%) higher.", "In 5 random cases on sheets, a wider cell changed barriers by a mean of 0.01 eV (2% of their mean size) and at most 0.02 eV, and adsorption energies by a mean of 0.03 eV (1% of their mean size) and at most 0.08 eV. In 1 case the larger cell gave no barrier."], "meanings": "An adsorption energy is from the clean slab and the free atom, and is negative where the atom binds. A barrier for hopping is the highest saddle on the lowest route that was found from the adatom's lowest site to a copy of it, less that site's energy. A structure counts as rearranged, and not as a site, if an atom of the slab has left its place, or if the adatom lies over 2 Å below where it would touch the slab from above (by covalent radii).", "energies_eV": {"barrier for hopping, in the easiest direction": {"r²SCAN+rVV10": 0.101, "rev-vdW-DF2": 0.062, "PBEsol": 0.009, "HSE06": 0.088}, "adsorption energy": {"r²SCAN+rVV10": -0.968, "rev-vdW-DF2": -0.831, "PBEsol": -0.922, "HSE06+D3(BJ)": -0.883}}, "agreement_between_methods": ["The barrier for hopping spans 0.092 eV among these 4 methods, or 142% of their mean size.", "The adsorption energy spans 0.137 eV among these 4 methods, or 15% of their mean size.", "They agree on the sign of each energy that more than one of them gives."], "rates_per_second": {"about": "At 25, 100, 250 and 400 °C, for crossing one copy of that saddle from the site that its barrier counts from, by transition-state theory with no tunnelling or recrossing. The prefactors haven't been checked against measurements, and an error of 0.1 eV in a barrier changes a rate 49-fold at 25 °C and 5.6-fold at 400 °C.", "hopping, in the easiest direction": {"prefactor": "6.2e12, 7.8e12, 1.1e13, 1.4e13 (assumed to be kT/h, so these rates may be tenfold off or more)", "note": "The barrier is under 3 kT from 25 °C in rev-vdW-DF2 and PBEsol, and from 100 °C in HSE06, and from 250 °C in r²SCAN+rVV10. The motion is then no longer by separate hops, and the rate is only a scale.", "r²SCAN+rVV10": "1.2e11, 3.4e11, 1.2e12, 2.5e12", "rev-vdW-DF2": "5.6e11, 1.1e12, 2.8e12, 4.8e12", "PBEsol": "4.4e12, 5.9e12, 8.9e12, 1.2e13", "HSE06": "2.0e11, 5.0e11, 1.5e12, 3.1e12", "fastest_over_slowest": "36, 17, 7.7, 4.9"}}, "routes_in_r²SCAN+rVV10": {"barrier for hopping, in the easiest direction": "Routes of this height span the whole plane. On the corrected potential one of them has 1 move, of 3.2 Å, and advances by (-1.6, -2.8) Å."}, "sites_and_saddles_in_r²SCAN+rVV10": {"lowest site": {"place": "the site above S", "nearest_neighbours_A": "1 S at 2.32", "height_over_the_clean_slab's_outermost_atom_A": 2.28, "most_displaced_atom_of_the_slab": "S, by 0.03 Å", "adatom's_Bader_charge_e": -0.08, "adatom's_Hirshfeld_moment_muB": 0.68, "cell's_moment_muB": 1.0, "highest_filled_and_lowest_empty_level_at_the_sampled_k_points_from_the_vacuum_eV": {"r²SCAN+rVV10": [-5.25, -4.41], "HSE06+D3(BJ)": [-5.17, -4.06]}, "atoms_around_the_adatom_A": "Au 0.00 0.00 0.00; S -0.04 0.00 -2.32; S 3.18 0.00 -2.28; S 1.57 -2.78 -2.28; S 1.57 2.79 -2.28; S -1.65 -2.78 -2.28; S -1.65 2.79 -2.28; S -3.26 0.00 -2.28"}, "saddle of the hop": {"energy_over_the_lowest_site_eV": 0.101, "place": "0.4 Å from a hexagon's centre", "nearest_neighbours_A": "2 S at 2.65, 1 S at 3.04, 1 W at 3.89", "height_over_the_clean_slab's_outermost_atom_A": 2.05, "most_displaced_atom_of_the_slab": "S, by 0.01 Å", "adatom's_Bader_charge_e": -0.01, "adatom's_Hirshfeld_moment_muB": 0.6, "cell's_moment_muB": 1.0, "highest_filled_and_lowest_empty_level_at_the_sampled_k_points_from_the_vacuum_eV": {"r²SCAN+rVV10": [-5.27, -4.66], "HSE06+D3(BJ)": [-5.22, -4.3]}, "adatom's_rough_share_of_the_motion_along_the_path": 0.97, "atoms_around_the_adatom_A": "Au 0.00 0.00 0.00; S 1.26 -1.12 -2.05; S -0.34 1.65 -2.05; S -1.95 -1.12 -2.05; W 1.27 0.73 -3.60; S 2.88 1.66 -2.05; W -0.34 -2.05 -3.60; W -1.95 0.73 -3.60"}}, "in_the_other_searches": {"PBEsol": {"lowest site": {"place": "0.8 Å from a hexagon's centre", "nearest_neighbours_A": "1 S at 2.36", "size_of_the_adatom's_moment_muB": 0.57}, "saddle of the easiest hop": {"place": "0.4 Å from the site above S", "nearest_neighbours_A": "1 S at 2.31", "size_of_the_adatom's_moment_muB": 0.62}}}, "clean_surface": {"band_edges_on_a_Γ_centred_3x3_mesh_from_the_vacuum_eV": {"r²SCAN+rVV10": [-5.85, -4.26], "HSE06+D3(BJ)": [-6.06, -4.08]}, "the_same_at_the_k_points_of_the_adatom's_runs,_which_can_miss_the_edges": {"r²SCAN+rVV10": [-5.85, -3.97], "HSE06+D3(BJ)": [-6.06, -3.77]}}, "free_atom": {"moment_muB": {"r²SCAN+rVV10": 1.0, "rev-vdW-DF2": 1.0, "PBEsol": 1.0, "HSE06+D3(BJ)": 1.0}}, "run_times": ["r²SCAN+rVV10 scan of a sheet's lattice constant in the DFT code (3 atoms): 13 s on 8 vCPUs (AMD EPYC).", "r²SCAN+rVV10 relaxation of a clean slab (48 atoms): 109 s on 16 vCPUs (AMD EPYC).", "search for sites and paths on the learned potential PET-MAD-S v1.6.0 (49 atoms): 39 s on 8 vCPUs (Intel Xeon).", "r²SCAN+rVV10 single points that steer the search in the DFT code, 3 runs (49 atoms): 12 to 13 s each on one H100.", "search for sites and paths on the learned potential PET-MAD-S v1.6.0, corrected to the DFT points so far, 7 runs (49 atoms): 70 to 138 s each on 8 vCPUs (AMD EPYC, Intel Xeon).", "r²SCAN+rVV10 points that settle a minimum, and its search for lower states, in the DFT code, 2 runs (49 atoms): 29 to 40 s each on one H100.", "r²SCAN+rVV10 points that settle a saddle, and its search for lower states, in the DFT code (49 atoms): 38 s on one H100.", "r²SCAN+rVV10 single point of a clean slab, with the search for lower states, in the DFT code (48 atoms): 109 s on 16 vCPUs (AMD EPYC).", "r²SCAN+rVV10 states of a free atom in the DFT code (1 atoms): 21 s on 8 vCPUs (AMD EPYC).", "r²SCAN+rVV10 single point of a clean slab, for its band edges, in the DFT code (48 atoms): 9 s on one H200.", "r²SCAN+rVV10 single points for the adatom's vibrations in the DFT code, 2 runs (49 atoms): 19 to 20 s each on one H100.", "rev-vdW-DF2 scan of a sheet's lattice constant in the DFT code (3 atoms): 23 s on 8 vCPUs (AMD EPYC).", "rev-vdW-DF2 relaxation of a clean slab, 2 runs (48 atoms): 16 to 61 s each on 16 vCPUs (AMD EPYC).", "rev-vdW-DF2 single point of a clean slab, with the search for lower states, in the DFT code (48 atoms): 30 s on 16 vCPUs (AMD EPYC).", "rev-vdW-DF2 states of a free atom in the DFT code (1 atoms): 17 s on 8 vCPUs (AMD EPYC).", "rev-vdW-DF2 points that settle a minimum, and its search for lower states, in the DFT code, 2 runs (49 atoms): 21 to 40 s each on one H100.", "rev-vdW-DF2 points that settle a saddle, and its search for lower states, in the DFT code (49 atoms): 31 s on one H100.", "PBEsol scan of a sheet's lattice constant in the DFT code (3 atoms): 12 s on 8 vCPUs (AMD EPYC).", "PBEsol relaxation of a clean slab, 2 runs (48 atoms): 7 to 35 s each on 16 vCPUs (AMD EPYC).", "PBEsol single point of a clean slab, with the search for lower states, in the DFT code (48 atoms): 26 s on 16 vCPUs (AMD EPYC).", "PBEsol states of a free atom in the DFT code (1 atoms): 10 s on 8 vCPUs (AMD EPYC).", "PBEsol points that settle a minimum, and its search for lower states, in the DFT code, 3 runs (49 atoms): 21 to 28 s each on one H100.", "PBEsol points that settle a saddle, and its search for lower states, in the DFT code, 2 runs (49 atoms): 28 to 43 s each on one H100.", "PBEsol single points that steer the search in the DFT code, 2 runs (49 atoms): 10 s each on one H100.", "HSE06+D3(BJ) single point of a clean slab, with the search for lower states, in the DFT code (48 atoms): 28 s on one H200.", "HSE06+D3(BJ) states of a free atom in the DFT code (1 atoms): 19 s on 8 vCPUs (AMD EPYC).", "HSE06+D3(BJ) single point of a clean slab, for its band edges, in the DFT code (48 atoms): 9 s on one H200.", "HSE06+D3(BJ) single points, with the search for lower states, in the DFT code (49 atoms): 40 s on one H100."]}